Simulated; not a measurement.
{"formula": "ZrTiPt2Sn2", "space_group": "Pm", "property": "spin–orbit splittings at the band edges", "method": {"name": "r²SCAN with spin–orbit coupling", "program": "dft", "known_error": "In our tests on 11 semiconductors with no atom heavier than tellurium, r²SCAN's split-off energies were typically 5% under the measured ones (in Carrier and Wei, arXiv:cond-mat/0403409), while its gaps are usually too narrow, and its spin splittings have had only one test against measurement (Sakano et al., arXiv:1205.3005)."}, "notes": ["The bands, and so the gap, were made self-consistent with spin–orbit coupling, with no atom moved.", "Coordinates of k are in the reciprocal axes of the conventional cell.", "The remaining notes are on the crystal's structure and ground state.", "In an intermetallic compound, boride, carbide or silicide of a transition metal, the gap in r²SCAN can be too wide as well as too narrow.", "With spin–orbit coupling a gap in r²SCAN is usually too narrow, so it needn't be nearer the real one than the gap without."], "caution": "The crystal's structure or ground state is in some doubt; see the notes after the results.", "values": {"r²SCAN_gap_without_the_coupling_eV": 1.06, "r²SCAN_gap_with_the_coupling_eV": 0.93, "valence_top_at": "Γ", "conduction_bottom_at": "near k = (0.04, 0.5, 0.46)", "valence_spin_splitting_meV": 0, "conduction_spin_splitting_meV": 9, "conduction_spin_splitting_coefficient_α_eV_Å": 0.18}, "structure": {"cell": {"a": 8.89, "b": 4.446, "c": 13.334, "beta": 109.46}, "sites": [["Zr", "1a", 0, 0, 0], ["Zr", "1a", 0.2504, 0, 0.4985], ["Zr", "1a", 0.5012, 0, 0], ["Zr", "1b", 0.1243, 0.5, 0.7481], ["Ti", "1a", 0.7479, 0, 0.4967], ["Ti", "1b", 0.3761, 0.5, 0.2499], ["Ti", "1b", 0.6243, 0.5, 0.7466], ["Ti", "1b", 0.8748, 0.5, 0.2501], ["Pt", "1a", 0.1865, 0, 0.8741], ["Pt", "1a", 0.4402, 0, 0.3715], ["Pt", "1a", 0.6869, 0, 0.8699], ["Pt", "1a", 0.9328, 0, 0.3727], ["Pt", "1b", 0.0639, 0.5, 0.1298], ["Pt", "1b", 0.3182, 0.5, 0.6244], ["Pt", "1b", 0.5666, 0.5, 0.1292], ["Pt", "1b", 0.8064, 0.5, 0.6199], ["Sn", "1a", 0.1257, 0, 0.2513], ["Sn", "1a", 0.3787, 0, 0.7488], ["Sn", "1a", 0.6263, 0, 0.2508], ["Sn", "1a", 0.8686, 0, 0.7438], ["Sn", "1b", 0.2522, 0.5, 0.0038], ["Sn", "1b", 0.5019, 0.5, 0.4954], ["Sn", "1b", 0.7503, 0.5, 0.9988], ["Sn", "1b", 0.9948, 0.5, 0.4965]], "relaxed_in": "r²SCAN", "starting_structure": "a calculated one from the Open Quantum Materials Database"}, "ground_state": {"method": "r²SCAN", "program": "dft", "energy_above_hull_meV_per_atom": 12, "magnetic_order": "none"}, "notes_on_the_results": {"notes": ["Without the coupling, the valence edge at Γ has three levels within 2.6 meV. With it, the second pair of levels there lies 1.7 meV lower than the first, and the third 481 meV lower. The closest fit to one threefold level has a split-off energy of 480 meV. That doesn't count as a value, since without the coupling another level lies 359 meV lower, and the coupling here may be strong enough to mingle the two.", "Without the coupling, the conduction edge isn't a threefold level that lies clear of the other bands, so it gets no split-off energy.", "Spins at the valence edge: the band's two branches lie within 1 meV of each other. At Γ the level is fourfold, or nearly, so no one linear coefficient describes it.", "Spins at the conduction edge: the band's two branches lie 8.9 meV apart. The edge lies 0.031 Å⁻¹ from the zone-boundary point k = (0, 0.5, 0.5), where time reversal makes them meet, and 2.6 meV lower than the band there. Near that point they part by 2αk, with a linear coefficient α of 0.18 eV Å across [1 0 3] and next to nothing along it. The two branches carry next to no spin. What they have is about 2% of a full spin, and its share on one axis, 82%, doesn't count.", "The remaining notes are on the crystal's structure and ground state.", "The ground state's band edges weren't searched for again with spin–orbit coupling, so its gap with that may be too wide."]}, "run_times": {"this_property": ["r²SCAN+SOC single point with band energies (24 atoms, 18 k-points, with a search for the band edges over many further k-points): 4.0 min on 16 vCPUs (AMD EPYC)."]}}